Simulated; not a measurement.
{"formula": "CaHfO3", "space_group": "R-3", "property": "Seebeck coefficient against doping and temperature", "of": {"carriers": "holes"}, "method": {"name": "Boltzmann equation at a constant relaxation time, on r²SCAN's bands with spin–orbit coupling", "program": "The DFT code and BoltzTraP2 26.3.1", "known_error": "In our only tests with gaps over 1 eV in r²SCAN, on three oxides and TiCoSb, whose gaps reach 2.2 eV, it fell short of all 14 measured coefficients, typically by a third."}, "notes": ["BoltzTraP2 interpolated the bands from 168 k-points that symmetry leaves distinct, and misses further points near the edges by about 3 meV.", "Each mass is that of one parabolic band with as many holes and the same conductivity or Seebeck coefficient.", "The values without an axis are for grains of all orientations side by side.", "While one sign of carrier conducts, the coefficient depends on how the relaxation time changes with energy, and not on its length. The second set of values has scattering in proportion to the density of states, which in doped crystals missed measurements by more, nearly always falling short, and sometimes had the wrong sign.", "Doping only moves the Fermi level in the static crystal's bands, which is crude at 10²¹ per cm³. Phonon drag and polarons are left out, and whether the crystal can be so doped or so heated isn't calculated.", "The remaining notes are on the crystal's structure and ground state.", "The gap in r²SCAN is typically 20 to 30% too narrow, by our tests."], "caution": "Some of these results are doubtful; see the notes after them.", "structure": {"cell": {"a": 5.541, "c": 15.222}, "sites": [["Ca", "6c", 0, 0, 0.1382], ["Hf", "6c", 0, 0, 0.3495], ["O", "18f", 0.0204, 0.3912, 0.9235]], "relaxed_in": "r²SCAN", "starting_structure": "a calculated one from the Open Quantum Materials Database"}, "values": {"net_doping_per_cm3": [1e+18, 1e+19, 1e+20, 1e+21], "seebeck_coefficient_microvolt_per_K": {"300 K": [789, 591, 393, 202], "600 K": [856, 658, 460, 262], "900 K": [891, 693, 494, 296]}, "seebeck_coefficient_with_scattering_by_density_of_states_microvolt_per_K": {"300 K": [722, 524, 327, 139], "600 K": [818, 619, 421, 226], "900 K": [869, 670, 472, 276]}, "seebeck_coefficient_by_axis_microvolt_per_K": {"a": {"300 K": [784, 586, 388, 196], "600 K": [854, 655, 457, 260], "900 K": [889, 691, 493, 294]}, "c": {"300 K": [815, 617, 419, 228], "600 K": [870, 671, 473, 274], "900 K": [900, 702, 503, 304]}}, "conductivity_over_relaxation_time_1e18_per_ohm_m_s": {"300 K": [0.0072, 0.072, 0.71, 6.4], "600 K": [0.0041, 0.041, 0.41, 3.9], "900 K": [0.0029, 0.029, 0.29, 2.8]}, "conductivity_over_relaxation_time_by_axis_1e18_per_ohm_m_s": {"a": {"300 K": [0.0092, 0.092, 0.91, 8.1], "600 K": [0.0051, 0.051, 0.5, 4.8], "900 K": [0.0036, 0.035, 0.35, 3.4]}, "c": {"300 K": [0.0033, 0.033, 0.32, 3.1], "600 K": [0.0022, 0.022, 0.22, 2.1], "900 K": [0.0016, 0.016, 0.16, 1.6]}}, "fermi_level_below_the_valence_band_top_eV": {"300 K": [-0.18, -0.12, -0.06, 0.0], "600 K": [-0.42, -0.31, -0.19, -0.06], "900 K": [-0.68, -0.5, -0.33, -0.14]}, "conductivity_mass_in_electron_masses": {"300 K": [3.9, 3.9, 3.9, 4.4], "600 K": [6.9, 6.9, 6.9, 7.3], "900 K": [9.7, 9.7, 9.7, 10]}, "seebeck_mass_in_electron_masses": {"300 K": [9.9, 9.9, 9.9, 9.7], "600 K": [8.3, 8.3, 8.3, 8.1], "900 K": [7.2, 7.3, 7.2, 7.1]}, "highest_power_factor_over_relaxation_time_1e10_W_per_m_K2_s": {"300 K": 26, "600 K": 27, "900 K": 25}, "doping_at_that_power_factor_per_cm3": {"300 K": 1e+21, "600 K": 1e+21, "900 K": 1e+21}, "seebeck_coefficient_at_that_power_factor_microvolt_per_K": {"300 K": 202, "600 K": 262, "900 K": 296}, "gap_of_these_bands_eV": 5.64}, "ground_state": {"method": "r²SCAN", "program": "dft", "energy_above_hull_meV_per_atom": 31, "magnetic_order": "none"}, "notes_on_the_results": {"notes": ["The bands have a gap of 5.64 eV, against a gap of 5.66 eV without spin–orbit coupling.", "Within 0.3 eV of their top, the valence bands have maxima at a point near k = (0, 0.4, 0.63) (6 valleys), at the zone-boundary point k = (0.5, 0, 0.5) (3 valleys, 0.10 eV lower), at Γ (one valley, 0.12 eV lower), at Γ (one valley, 0.22 eV lower) and further off at other points. Here k is in the reciprocal axes of the conventional cell. Valleys with a barrier of under 15 meV between them count as one.", "The highest power factor is sought among the dopings of 10¹⁷ to 10²¹ per cm³ that give the coefficient the carriers' own sign, and leave the Fermi level within 0.5 eV of the gap. At 300, 600 and 900 K it is still rising at one of those limits.", "The remaining notes are on the crystal's structure and ground state.", "The crystal lies 31 meV per atom above another structure of this formula, one from the Materials Project in space group Pnma."]}, "run_times": {"this_property": ["r²SCAN+SOC single point with band energies, 2 runs (10 atoms, 4×4×4 k-mesh): 12 s (bands at 56 k-points) and 22 s (bands at 149 k-points) on 16 vCPUs (AMD EPYC).", "r²SCAN+SOC single point with band energies (10 atoms, 4×4×4 k-mesh, bands at 3 k-points): 13 s on 4 vCPUs (AMD EPYC).", "BoltzTraP2, band interpolation and Boltzmann transport (10 atoms, 12 bands, 168 irreducible k-points): 8 s on 4 vCPUs (AMD EPYC).", "BoltzTraP2, band interpolation and search for valleys (10 atoms, 12 bands, 168 irreducible k-points): 4 s on 4 vCPUs (AMD EPYC).", "Together these used 11 vCPU-minutes."]}}